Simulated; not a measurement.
{"formula": "SrPdPtSn", "space_group": "R3m", "property": "plasma frequency and Fermi velocity", "method": {"name": "r²SCAN", "program": "The DFT code and BoltzTraP2 26.3.1", "known_error": "In our tests on 28 metals, its plasma frequencies missed the measured ones by 13% in the median and were mostly too high, most of all in the magnets Fe and FeSn, at 1.7 and 2.6 times the measured."}, "notes": ["BoltzTraP2 interpolated the bands from 550 irreducible k-points. The sums over the Fermi surface are at 300 K, without spin–orbit coupling. The plasma frequency is Drude's, unscreened. All electrons are taken to have one mean free path λ, which isn't calculated. Correlations that make electrons heavier are left out."], "values": {"plasma_frequency_eV": 5.83, "rms_fermi_velocity_1e5_m_per_s": 8.46, "resistivity_times_mean_free_path_1e-16_ohm_m2": 13.0, "lowest_plasma_frequency_eV": 2.62, "highest_plasma_frequency_eV": 6.9, "resistivity_times_mean_free_path_along_best_axis_1e-16_ohm_m2": 9.51, "resistivity_times_mean_free_path_along_worst_axis_1e-16_ohm_m2": 49.2}, "structure": {"cell": {"a": 4.593, "c": 15.766}, "sites": [["Sr", "3a", 0, 0, 0], ["Pd", "3a", 0, 0, 0.1975], ["Pt", "3a", 0, 0, 0.8009], ["Sn", "3a", 0, 0, 0.4959]], "relaxed_in": "r²SCAN", "starting_structure": "a calculated one from the Alexandria database"}, "ground_state": {"method": "r²SCAN", "program": "dft", "energy_above_hull_meV_per_atom": 42, "magnetic_order": "none"}, "notes_on_the_results": {"notes": ["The plasma frequency is 6.90 eV in the ab plane and 2.62 along c, with a root mean square of 5.83. On their own k-mesh, these sums have 0.44 states per eV and atom at the Fermi level.", "The resistivity times λ is 9.51 × 10⁻¹⁶ Ω m² in the ab plane and 49.2 along c, with a harmonic mean of 13.0."]}, "run_times": {"this_property": ["r²SCAN single point with band energies, 4 runs (4 atoms, 675 k-points): from 14 s (bands at 80 k-points) to 27 s (bands at 320 k-points) on 4 vCPUs (AMD EPYC), summing to 87 s.", "r²SCAN single point with band energies (4 atoms, 675 k-points, bands at 550 k-points): 10 s on 16 vCPUs (AMD EPYC).", "BoltzTraP2, band interpolation and Boltzmann transport, 3 runs (4 atoms): from 8 s (3 bands, 80 irreducible k-points) to 16 s (4 bands, 550 irreducible k-points) on 4 vCPUs (Intel Xeon), summing to 33 s.", "Together these used 11 vCPU-minutes."]}}